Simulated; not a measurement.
{"formula": "C13H12F3NO2", "space_group": "P2_1", "property": "electric field gradients and quadrupole couplings", "method": {"name": "r²SCAN+rVV10", "program": "dft", "known_error": "In our tests on 74 crystals, 83 quadrupole couplings of various elements lay typically 10% from the measured ones, and within 25% four times in five, though small ones can be far off."}, "notes": ["The gradients are for atoms at rest. Vzz is the tensor's principal value of largest size. A coupling is the size of eQVzz/h, for the isotope's tabulated quadrupole moment Q (Stone, IAEA, INDC(NDS)-0833, 2021). A site's number counts its element's sites in the structure's order.", "Our tests had no ²H, and no ¹⁴N in a molecule. Where water or a CH₃, NH₃ or NH₄ group turns, a measured coupling is an average, and can be far smaller.", "The remaining notes are on the crystal's structure and ground state.", "In a crystal of molecules, the gap in r²SCAN+rVV10 was typically 35 to 45% narrower than by G₀W₀ in our tests."], "caution": "Some of these results are doubtful; see the notes after them.", "values": {"sites": {"C1": {"Vzz_1e21_V_per_m2": -4.46, "asymmetry": 0.01}, "C2": {"Vzz_1e21_V_per_m2": 1.36, "asymmetry": 0.52}, "C3": {"Vzz_1e21_V_per_m2": 3.07, "asymmetry": 0.16}, "C4": {"Vzz_1e21_V_per_m2": -1.27, "asymmetry": 0.35}, "C5": {"Vzz_1e21_V_per_m2": 2.98, "asymmetry": 0.13}, "C6": {"Vzz_1e21_V_per_m2": 3.65, "asymmetry": 0.22}, "C7": {"Vzz_1e21_V_per_m2": 2.34, "asymmetry": 0.52}, "C8": {"Vzz_1e21_V_per_m2": 1.65, "asymmetry": 0.92}, "C9": {"Vzz_1e21_V_per_m2": 3.52, "asymmetry": 0.01}, "C10": {"Vzz_1e21_V_per_m2": 3.3, "asymmetry": 0.13}, "C11": {"Vzz_1e21_V_per_m2": 3.22, "asymmetry": 0.05}, "C12": {"Vzz_1e21_V_per_m2": 5.15, "asymmetry": 0.04}, "C13": {"Vzz_1e21_V_per_m2": 3.53, "asymmetry": 0.98}, "H1": {"Vzz_1e21_V_per_m2": 2.67, "asymmetry": 0.05, "isotope": "2H", "quadrupole_coupling_size_MHz": 0.184, "highest_NQR_line_MHz": 0.141}, "H2": {"Vzz_1e21_V_per_m2": 2.85, "asymmetry": 0.07, "isotope": "2H", "quadrupole_coupling_size_MHz": 0.197, "highest_NQR_line_MHz": 0.151}, "H3": {"Vzz_1e21_V_per_m2": 2.87, "asymmetry": 0.06, "isotope": "2H", "quadrupole_coupling_size_MHz": 0.199, "highest_NQR_line_MHz": 0.152}, "H4": {"Vzz_1e21_V_per_m2": 2.62, "asymmetry": 0.03, "isotope": "2H", "quadrupole_coupling_size_MHz": 0.181, "highest_NQR_line_MHz": 0.137}, "H5": {"Vzz_1e21_V_per_m2": 2.64, "asymmetry": 0.03, "isotope": "2H", "quadrupole_coupling_size_MHz": 0.182, "highest_NQR_line_MHz": 0.138}, "H6": {"Vzz_1e21_V_per_m2": 2.59, "asymmetry": 0.02, "isotope": "2H", "quadrupole_coupling_size_MHz": 0.179, "highest_NQR_line_MHz": 0.135}, "H7": {"Vzz_1e21_V_per_m2": 2.79, "asymmetry": 0.1, "isotope": "2H", "quadrupole_coupling_size_MHz": 0.193, "highest_NQR_line_MHz": 0.149}, "H8": {"Vzz_1e21_V_per_m2": 2.88, "asymmetry": 0.05, "isotope": "2H", "quadrupole_coupling_size_MHz": 0.199, "highest_NQR_line_MHz": 0.151}, "H9": {"Vzz_1e21_V_per_m2": 2.76, "asymmetry": 0.08, "isotope": "2H", "quadrupole_coupling_size_MHz": 0.191, "highest_NQR_line_MHz": 0.147}, "H10": {"Vzz_1e21_V_per_m2": 2.75, "asymmetry": 0.1, "isotope": "2H", "quadrupole_coupling_size_MHz": 0.19, "highest_NQR_line_MHz": 0.147}, "H11": {"Vzz_1e21_V_per_m2": 2.83, "asymmetry": 0.04, "isotope": "2H", "quadrupole_coupling_size_MHz": 0.196, "highest_NQR_line_MHz": 0.149}, "H12": {"Vzz_1e21_V_per_m2": 2.86, "asymmetry": 0.05, "isotope": "2H", "quadrupole_coupling_size_MHz": 0.198, "highest_NQR_line_MHz": 0.15}, "O1": {"Vzz_1e21_V_per_m2": 15.1, "asymmetry": 0.36, "isotope": "17O", "quadrupole_coupling_size_MHz": 9.32, "highest_NQR_line_MHz": 2.73}, "O2": {"Vzz_1e21_V_per_m2": -14.8, "asymmetry": 0.07, "isotope": "17O", "quadrupole_coupling_size_MHz": 9.16, "highest_NQR_line_MHz": 2.75}, "N": {"Vzz_1e21_V_per_m2": -8.72, "asymmetry": 0.09, "Vzz_axis": "at 45° to its shortest bond (to C)", "isotope": "14N", "quadrupole_coupling_size_MHz": 4.31, "highest_NQR_line_MHz": 3.33}, "F1": {"Vzz_1e21_V_per_m2": 27.0, "asymmetry": 0.04}, "F2": {"Vzz_1e21_V_per_m2": 27.1, "asymmetry": 0.03}, "F3": {"Vzz_1e21_V_per_m2": 26.9, "asymmetry": 0.03}}}, "structure": {"cell": {"a": 7.989, "b": 5.316, "c": 13.57, "beta": 90.45}, "sites": [["C", "2a", 0.0302, 0, 0.1447], ["C", "2a", 0.149, 0.9932, 0.3184], ["C", "2a", 0.1844, 0.0714, 0.5352], ["C", "2a", 0.1829, 0.0323, 0.2083], ["C", "2a", 0.2137, 0.0911, 0.636], ["C", "2a", 0.227, 0.2235, 0.3639], ["C", "2a", 0.2482, 0.2523, 0.4706], ["C", "2a", 0.2531, 0.303, 0.2021], ["C", "2a", 0.3059, 0.2921, 0.6733], ["C", "2a", 0.3402, 0.455, 0.5089], ["C", "2a", 0.3677, 0.4748, 0.6095], ["C", "2a", 0.3804, 0.0627, 0.9274], ["C", "2a", 0.4241, 0.3111, 0.1535], ["H", "2a", 0.0152, 0.9854, 0.3352], ["H", "2a", 0.1132, 0.9134, 0.5066], ["H", "2a", 0.1648, 0.949, 0.6854], ["H", "2a", 0.1696, 0.4322, 0.1627], ["H", "2a", 0.2044, 0.8181, 0.3453], ["H", "2a", 0.2767, 0.8985, 0.1825], ["H", "2a", 0.2867, 0.0027, 0.874], ["H", "2a", 0.3303, 0.3104, 0.7515], ["H", "2a", 0.3673, 0.2616, 0.944], ["H", "2a", 0.3706, 0.947, 0.9933], ["H", "2a", 0.3919, 0.5926, 0.4586], ["H", "2a", 0.4379, 0.6325, 0.639], ["O", "2a", 0.4541, 0.5354, 0.1136], ["O", "2a", 0.4775, 0.6384, 0.8459], ["N", "2a", 0.2777, 0.3917, 0.3031], ["F", "2a", 0.0314, 0.2635, 0.8499], ["F", "2a", 0.0621, 0.0455, 0.0488], ["F", "2a", 0.0953, 0.6562, 0.8295]], "relaxed_in": "r²SCAN+rVV10", "starting_structure": "a measured one from the Crystallography Open Database"}, "ground_state": {"method": "r²SCAN+rVV10", "program": "dft", "energy_above_hull_meV_per_atom": 261, "magnetic_order": "none"}, "notes_on_the_results": {"notes": ["Among the atoms of N, Vzz lies along 2 different directions.", "By Löwdin's projections, N's p orbital along the axis of Vzz holds 1.58 electrons, and the two across it 1.15 each on average. These counts move charge from anions to cations, so they compare only between sites with like neighbours, and to about 0.03 electron. In our tests such counts followed large changes of a gradient, but not always those of about 10%.", "Where the asymmetry is near 1, Vzz's sign and axis say little.", "The remaining notes are on the crystal's structure and ground state.", "Its volume ends 6% smaller than in the measured structure from which it began. The calculation leaves out thermal and zero-point expansion."]}, "run_times": {"this_property": ["r²SCAN+rVV10 single point with electric field gradients (62 atoms, 72 k-points): 22 s on 16 vCPUs (AMD EPYC).", "r²SCAN+rVV10 single point (62 atoms, 72 k-points): 38 s on 16 vCPUs (AMD EPYC).", "Together these used 16 vCPU-minutes."]}}